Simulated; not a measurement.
{"formula": "YMg2Au4Sn", "space_group": "R-3m", "property": "Mössbauer parameters", "of": {"nucleus": "119Sn"}, "method": {"name": "r²SCAN", "program": "dft", "known_error": "In our tests its isomer shifts missed 27 measured ones by 0.12 mm/s on average, and its splittings were typically a quarter off, and too large for tin(II)."}, "notes": ["The parameters are for atoms at rest. Velocities are for the γ ray of 23.87 keV. The splitting has the sign of eQVzz, for the excited level's tabulated quadrupole moment Q of −132 mb (Stone, IAEA, INDC(NDS)-0833, 2021).", "The isomer shift is against CaSnO₃ or SnO₂, from the density at the nucleus by a straight line that is fitted to the measured shifts of 27 sites. How well it ranks similar crystals hasn't been tested.", "Spin–orbit coupling is left out, which can move the gradients at and beside Au and Sn. In our tests it moved some heavy elements' by next to nothing, and Bi's in Bi₂Se₃ by over half."], "structure": {"cell": {"a": 4.597, "c": 26.674}, "sites": [["Y", "3a", 0, 0, 0], ["Mg", "6c", 0, 0, 0.2464], ["Au", "6c", 0, 0, 0.1165], ["Au", "6c", 0, 0, 0.3877], ["Sn", "3b", 0, 0, 0.5]], "relaxed_in": "r²SCAN", "starting_structure": "a calculated one from the Alexandria database"}, "values": {"sites": {"Sn": {"isomer_shift_mm_per_s": 2.22, "quadrupole_splitting_mm_per_s": -0.53, "Vzz_1e21_V_per_m2": 6.4, "asymmetry": 0, "Vzz_axis": "along c (towards a neighbouring Au)"}}}, "ground_state": {"method": "r²SCAN", "program": "dft", "energy_above_hull_meV_per_atom": 128, "magnetic_order": "none"}, "notes_on_the_results": {"notes": ["By Löwdin's projections, Sn's valence shell holds 1.77 s and 3.31 p electrons, of which the p orbital along the axis of Vzz holds 1.02 electrons, and the two across it 1.15 each on average. These counts move charge from anions to cations, so they compare only between sites with like neighbours, and to about 0.03 electron. In our tests an imbalance of under 0.2 electron followed the gradient poorly. In a few test crystals an s electron was worth about +3.6 mm/s of shift, and a p electron −0.4."]}, "run_times": {"this_property": ["r²SCAN single point with electric field gradients, 2 runs (8 atoms): 15 s (1,372 k-points) and 21 s (2,700 k-points) on 16 vCPUs (Intel Xeon).", "r²SCAN single point (8 atoms, 578 k-points): 35 s on 4 vCPUs (Intel Xeon).", "Together these used 12 vCPU-minutes."]}}